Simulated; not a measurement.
{"formula": "Ho2Mo3Si4", "space_group": "P2_1/c", "property": "optical response and colour of a metal", "method": {"name": "r²SCAN", "program": "our DFT code", "known_error": "In our tests on 21 metals, its reflectance near 633 nm missed the measured one by 4 percentage points in the median, but by 19 to 28 in copper, TiN and AuAl₂, and in an earlier test by 38 in VN."}, "notes": ["The spectrum is that of independent particles, without local fields or spin–orbit coupling. The free electrons' damping isn't calculated, but taken as 0.1 eV. The transitions between bands are smeared by 0.1 eV, and their lifetimes, which would smooth peaks and dips, are left out.", "A reflectance is a flat surface's at normal incidence, and the colour is that of its mirror reflection in daylight. They and ε are means over polarisations. The film is free-standing and has that mean ε, and the sunlight is AM1.5G. The sphere is far smaller than the wavelength, and a value for a range is a mean over photon energy.", "The 4f electrons of Ho are held in the core, so every transition from or to them is missing.", "The lowest plasmon is taken as the first energy at which ε₁ rises through zero with an ε₂ under 2, or under 5 if that zero is sharp. The strongest peak of energy loss can lie far higher. Over 8 eV ε₁ often grazes zero, so the plasmon can be many eV wide, and another zero could have counted. Its energy hasn't been tested against measurement.", "The remaining notes are on the crystal's structure and ground state.", "A real form can lie above another if it is made at high pressure or temperature. DFT can also misrank two forms, as r²SCAN puts rutile above anatase, and hcp Co above bcc.", "Ho is calculated as trivalent, with its 4f electrons held in the core, so their moment and levels are left out. Its PAW file is pslibrary's, regenerated with an added f projector that was set by agreement with VASP."], "caution": "The crystal's structure or ground state is in some doubt; see the notes after the results.", "values": {"unscreened_plasma_energy_of_free_electrons_eV": 1.59, "least_unscreened_plasma_energy_over_polarisations_eV": 1.47, "polarisation_of_plasmon_and_onset": "in the direction in which the crystal conducts best", "lowest_plasmon_eV": 19.0, "interband_onset_eV": null, "reflectance_percent": {"450 nm": 47, "550 nm": 48, "633 nm": 49, "650 nm": 49}, "permittivity_at_633_nm": {"ε1": 6.9, "ε2": 19}, "interband_ε2": {"0.5 eV": 69, "0.75 eV": 36, "1 eV": 31, "1.25 eV": 28, "1.5 eV": 22, "2 eV": 19, "3 eV": 16, "5 eV": 10}, "colour_CIELAB": {"L*": 75, "a*": 0, "b*": 1, "C*": 1}, "sunlight_absorbed_by_an_opaque_piece_percent": 48, "daylight_through_a_10_nm_film_percent": 24, "width_of_hyperbolic_range_eV": 0.0, "absorption_of_a_small_sphere_in_water_um2_per_um3": {"400 to 700 nm": 12, "700 to 1350 nm": 4.9}, "mean_interband_ε2_from_800_to_2500_nm": 34}, "structure": {"cell": {"a": 6.826, "b": 6.887, "c": 6.707, "beta": 108.86}, "sites": [["Ho", "4e", 0.3086, 0.1701, 0.4375], ["Mo", "2a", 0, 0, 0], ["Mo", "4e", 0.2506, 0.6629, 0.2514], ["Si", "4e", 0.0048, 0.6312, 0.8723], ["Si", "4e", 0.4104, 0.5445, 0.6321]], "relaxed_in": "r²SCAN", "starting_structure": "a calculated one from the Materials Project"}, "ground_state": {"method": "r²SCAN", "program": "our DFT code", "energy_above_hull_meV_per_atom": 6, "magnetic_order_without_4f_moments": "none"}, "notes_on_the_results": {"notes": ["The free electrons' plasma energy is 1.59 eV (1.7 along b, 1.6 at 39° from c and 1.5 at 20° from a). The plasmon is given for light polarised in the direction in which the crystal conducts best. With the transitions between bands, the lowest plasmon lies at 19.00 eV, where that polarisation's ε₁ rises through zero and ε₂, with the free electrons' part, is 0.27.", "For light polarised in the direction in which the crystal conducts best, the ε₂ of the transitions between bands is already over 1 at 0.3 eV, the lowest energy that is looked at, so no onset is given. A clear window, in which it stays under 1 just above the plasmon, is looked for only where the plasmon lies under 5 eV.", "At 633 nm, depending on the polarisation, the reflectance runs from 46 to 51%, a contrast of 5 points.", "The absorption of a small sphere of it in water has no strong, clear peak between 0.5 and 5 eV, but rises to 45 μm² per μm³ by 5 eV. The sphere's plasmon needs ε₁ near −3.5 and a small ε₂.", "From 6.57 eV to 7.12 eV, ε₁ is negative for one polarisation and positive for another, and that is the widest of several such stretches. But to count as hyperbolic it has to be larger in size than ε₂ in both, and no such range is 0.05 eV wide. Within that stretch it comes nearest at 6.76 eV, where ε is −0.67 + 10i nearly perpendicular to the bc plane and 0.62 + 9.3i at 4° from c.", "The remaining notes are on the crystal's structure and ground state.", "The crystal lies 6 meV per atom above another structure of this formula, one built by analogy with a form of Lu₂Mo₃Si₄, in space group Pnma."]}, "run_times": {"this_property": ["Our DFT code, r²SCAN single point with independent-particle optics (18 atoms, 192 k-points, 139 empty bands): 66 min on 16 vCPUs (AMD EPYC)."]}}